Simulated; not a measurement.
{"series": "The coherent twin boundary on (1 1 1) in zinc-blende GaP, by free carriers", "what_changes": "the free carriers", "about": "These values are gathered from the members' own records, and the series may have further members that aren't given here. A pair of members is compared in the methods that have both. The methods disagree on it if two put it in opposite orders, each by more than any stated margin, and it's otherwise too close to tell if one is within that margin. Signs are counted likewise. A percentage is null where the mean size is within the margin. Agreement between methods doesn't show that they're right.", "quantities": [{"quantity": "the fault's energy, in mJ/m²", "methods_and_checks": [{"for": ["10×10²⁰ free electrons per cm³", "2×10²⁰ free electrons per cm³", "2×10²⁰ free holes per cm³", "10×10²⁰ free holes per cm³"], "about": "r²SCAN relaxed a member in the DFT code, with plane waves and PAW, and any other functional is a single point on that structure, scaled to its own volume but for HSE06 and TASK. The carriers have a uniform background of opposite charge in place of dopants, in the neutral crystal's lattice. The smearing weakens their binding, and a deep level can draw only on the carriers of this short cell. Against measured intrinsic, I2 and single Shockley faults in 20 semiconductors, the median error was 10% (6 mJ/m²) in r²SCAN, 11% in HSE06, 18% in PBEsol and 29% in LDA. r²SCAN missed by a factor of 1.7 to 4.6 in ZnO, where it was low, and in GaN, InN, BeO, ZnS and ZnSe, where it was high. Other stackings' energies weren't checked. The effect of strain or of carriers hasn't been checked against measurements."}, {"for": ["none"], "about": "r²SCAN relaxed a member in the DFT code, with plane waves and PAW, and any other functional is a single point on that structure, scaled to its own volume but for HSE06 and TASK. Against measured intrinsic, I2 and single Shockley faults in 20 semiconductors, the median error was 10% (6 mJ/m²) in r²SCAN, 11% in HSE06, 18% in PBEsol and 29% in LDA. r²SCAN missed by a factor of 1.7 to 4.6 in ZnO, where it was low, and in GaN, InN, BeO, ZnS and ZnSe, where it was high. Other stackings' energies weren't checked."}], "members": [{"member": "10×10²⁰ free electrons per cm³", "note": "In HSE06 the DFT code warned of excitonic_instability. That is a numerical caution on a cell with little or no gap, and not a finding.", "r2SCAN": 13.9, "HSE06": 15.4, "PBEsol": 9.5, "LDA": 12.1}, {"member": "2×10²⁰ free electrons per cm³", "note": "In HSE06 the DFT code warned of excitonic_instability. That is a numerical caution on a cell with little or no gap, and not a finding.", "r2SCAN": 20.0, "HSE06": 17.7, "PBEsol": 15.1, "LDA": 16.5}, {"member": "none", "r2SCAN": 21.1, "HSE06": 17.5, "PBEsol": 16.2, "LDA": 17.0}, {"member": "2×10²⁰ free holes per cm³", "note": "In HSE06 the DFT code warned of excitonic_instability. That is a numerical caution on a cell with little or no gap, and not a finding.", "r2SCAN": 20.8, "HSE06": 16.8, "PBEsol": 16.0, "LDA": 16.8}, {"member": "10×10²⁰ free holes per cm³", "note": "In HSE06 the DFT code warned of excitonic_instability. That is a numerical caution on a cell with little or no gap, and not a finding.", "r2SCAN": 20.6, "HSE06": 16.4, "PBEsol": 15.8, "LDA": 16.7}], "agreement": {"margin": 2.0, "all methods": {"on_each_member's_sign": {"agree": 5, "disagree": 0}, "on_each_pair's_order": {"agree": 2, "disagree": 0, "too_close_to_tell": 8}}, "HSE06 against r2SCAN": {"on_each_member's_sign": {"agree": 5, "disagree": 0}, "on_each_pair's_order": {"agree": 2, "disagree": 0, "too_close_to_tell": 8}, "mean_difference": -2.52, "mean_absolute_difference_as_percent_of_the_mean_size": 16.2, "mean_absolute_difference_in_changes_between_members_as_percent_of_their_mean_size": 86.2}, "PBEsol against r2SCAN": {"on_each_member's_sign": {"agree": 5, "disagree": 0}, "on_each_pair's_order": {"agree": 4, "disagree": 0, "too_close_to_tell": 6}, "mean_difference": -4.76, "mean_absolute_difference_as_percent_of_the_mean_size": 24.7, "mean_absolute_difference_in_changes_between_members_as_percent_of_their_mean_size": 7.2}, "LDA against r2SCAN": {"on_each_member's_sign": {"agree": 5, "disagree": 0}, "on_each_pair's_order": {"agree": 4, "disagree": 0, "too_close_to_tell": 6}, "mean_difference": -3.46, "mean_absolute_difference_as_percent_of_the_mean_size": 17.9, "mean_absolute_difference_in_changes_between_members_as_percent_of_their_mean_size": 33.6}}}]}